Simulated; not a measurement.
{"formula": "La3Ir2Ge4", "space_group": "C2/m", "property": "Bader charges", "method": {"name": "r²SCAN, with Bader's analysis of the density", "program": "our DFT code", "known_error": "In our tests on over 100 crystals, our DFT code's and VASP's mean charges of an element differed by 0.01 e in the median, and by about 0.3 e at most, in perchlorates, where our DFT code's match a calculation with all the electrons."}, "notes": ["Sites are numbered by element in the order of the structure's list, and are given only where an element's atoms differ by 0.05 e or more.", "A Bader charge is not an oxidation state: in a salt it's usually smaller, and in an alloy it also counts how the atoms share the space.", "Our own script averages the atoms' charges, and gives any maximum of the density on a bond between two like atoms of a non-metal or metalloid to those atoms.", "Electrons between the atoms, as in an electride, count as an atom's unless the density has a maximum there.", "The values leave out spin–orbit coupling."], "values": {"mean_charges_e": {"La": 1.59, "Ir": -1.4, "Ge": -0.49}, "charges_of_unlike_sites_e": {"Ge1": -0.41, "Ge2": -0.58}, "mean_basin_volumes_Å3": {"La": 22.0, "Ir": 26.9, "Ge": 21.8}}, "structure": {"cell": {"a": 11.613, "b": 4.246, "c": 8.547, "beta": 100.85}, "sites": [["La", "2a", 0, 0, 0], ["La", "4i", 0.3327, 0, 0.3457], ["Ir", "4i", 0.3966, 0, 0.7272], ["Ge", "4i", 0.0508, 0, 0.3799], ["Ge", "4i", 0.2663, 0, 0.9196]], "relaxed_in": "r²SCAN", "starting_structure": "a calculated one from the Alexandria database"}, "ground_state": {"method": "r²SCAN", "program": "our DFT code", "energy_above_hull_meV_per_atom": 16, "magnetic_order": "none"}, "run_times": {"this_property": ["Our DFT code, r²SCAN single point with Bader charges (9 atoms, 480 k-points): 17 s on 16 vCPUs (AMD EPYC)."]}}